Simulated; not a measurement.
{"formula": "ZrMo2O8", "space_group": "P-3m1", "property": "dielectric response", "method": {"name": "r²SCAN perturbation theory for the field, and r²SCAN+rVV10 finite displacements for the vibrations, at 0 K", "program": "dft", "known_error": "In our tests against measurements, in r²SCAN, electronic permittivities under 5, in transition metals' compounds, were typically 10% off (4 crystals), and static ones under 20 were 4% off (85, mostly measured at room temperature)."}, "notes": ["The indices and the reflectance, at normal incidence, hold well below the gap and above the vibrations, and the polarisability is by Clausius and Mossotti's relation. A single permittivity is a mean over directions, and the single index and the reflectance follow from the mean electronic permittivity. The principal indices are listed lowest first, and the birefringence is their spread.", "Tensors have x along a and y in the plane of a and b, and a Born tensor is that of the atom at its site's listed position, with a row for each direction of the field. An element's sites are numbered in the structure's order.", "The listed frequencies are harmonic, at Γ and transverse, with each degenerate set given once. Stability away from Γ wasn't calculated.", "The remaining notes are on the crystal's structure and ground state.", "In a wide-gap oxide of Ti, V, Nb, Ta, Mo or W, the gap in r²SCAN+rVV10 is typically 0 to 15% below the measured edge of absorption, by our tests."], "caution": "Some of these results are doubtful; see the notes after them.", "values": {"static_permittivity": 12.2, "electronic_permittivity": 3.89, "ionic_permittivity": 8.28, "refractive_index": 1.97, "principal_refractive_indices": [1.861, 2.025, 2.025], "birefringence": 0.164, "reflectance_below_the_gap": 0.107, "electronic_polarisability_Å3_per_formula_unit": 19.7, "static_permittivity_tensor": [[15.0, 0, 0], [0, 15.0, 0], [0, 0, 6.43]], "electronic_permittivity_tensor": [[4.1, 0, 0], [0, 4.1, 0], [0, 0, 3.46]], "born_charges_e": [{"site": "Zr", "mean": 7.43, "tensor": [[8.23, 0, 0], [0, 8.23, 0], [0, 0, 5.83]]}, {"site": "Mo", "mean": 4.65, "tensor": [[5.02, 0, 0], [0, 5.02, 0], [0, 0, 3.9]]}, {"site": "O1", "mean": -1.2, "tensor": [[-0.61, 0, 0], [0, -0.61, 0], [0, 0, -2.38]]}, {"site": "O2", "mean": -2.39, "tensor": [[-3.8, 1.67, -1.62], [1.67, -1.88, 0.94], [-1.23, 0.71, -1.48]]}], "infrared_active_frequencies_cm-1": [138, 216, 238, 289, 310, 350, 752, 887, 1002], "permittivity_that_each_adds": [0.31, 4.87, 0.14, 0.05, 0.56, 0.36, 1.71, 0.28, 0.01], "other_optical_frequencies_cm-1": [19, 105, 165, 166, 172, 324, 344, 363, 766, 958, 1017], "highest_polar_longitudinal_frequency_cm-1": 1017}, "structure": {"cell": {"a": 5.923, "c": 5.526}, "sites": [["Zr", "1a", 0, 0, 0], ["Mo", "2d", "1/3", "2/3", 0.3111], ["O", "2d", "1/3", "2/3", 0.6189], ["O", "6i", 0.1677, 0.8323, 0.2109]], "relaxed_in": "r²SCAN+rVV10", "starting_structure": "a calculated one from the Materials Project"}, "ground_state": {"method": "r²SCAN+rVV10", "program": "dft", "energy_above_hull_meV_per_atom": 33, "magnetic_order": "none"}, "notes_on_the_results": {"notes": ["Of the 8.28 that the ions add to the mean permittivity, 4.87 comes from the vibration at 216 cm⁻¹ (kinetic energy 62% Zr and 37% O) and 1.71 from that at 752 cm⁻¹ (78% O and 21% Mo). The lowest vibration that adds 0.1 or more is at 138 cm⁻¹ (92% O), and adds 0.31. The polar vibrations' mean frequency, weighted by what each adds and taken over inverse squares, is 247 cm⁻¹.", "The lowest optical vibration's kinetic energy is 88% O and 12% Mo, and the highest one's 100% O.", "The lowest frequency is too near zero to tell whether the crystal would distort, since for such a vibration a real one under 20 cm⁻¹ can't be told from an imaginary one.", "The structure's symmetry forbids piezoelectricity.", "The remaining notes are on the crystal's structure and ground state.", "The crystal lies 33 meV per atom above another structure of this formula, a measured one (COD 1540280) in space group C2/c."]}, "run_times": {"this_property": ["r²SCAN+rVV10 finite-difference Γ-point phonons with their ground state (11 atoms, 4×4×4 k-mesh): 3.0 min on 16 vCPUs (AMD EPYC).", "r²SCAN DFPT permittivity and Born charges with their ground state (11 atoms, 4×4×4 k-mesh, 4×4×4 k-mesh for the field's response in a reduced basis): 53 s on 16 vCPUs (Intel Xeon).", "Together these used 62 vCPU-minutes."]}}